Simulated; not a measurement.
{"material": "amorphous SiO₂/largely crystalline HfO₂ with an oxide layer of 75% Mg and 25% Ba", "family": "dipole layers between amorphous silica and largely crystalline hafnia", "design": {"dopant": "Mg", "codopant": "Ba", "share": 25}, "added_cations_1e14_per_cm2": {"Ba": 1.81, "Mg": 5.44}, "method": "Learned potentials made this structure. NEP89 quenched the two films, and PET-MAD relaxed them, and then, with every mass set to 25 u, melted the middle of the stack at 5000 K, held it at 3200 K for 4.5 ps, cooled it to 1400 K in 9 ps and then to 100 K, and relaxed it. r²SCAN at 500 eV (PAW, Γ point, dipole correction) then relaxed it for up to 12 steps, towards 0.12 eV/Å. Atoms tagged 0 stayed where the potentials put them, and those tagged 2 moved as one body. The undoped stacks' and crystalline oxides' values were calculated beforehand in the DFT code, with the same PAW files. A threshold shift is the vacuum step of a blank, which is the same stack with a layer of HfO₂, less this stack's.", "check_against_measurements": "This method missed its check: for six elements, differences between mean shifts were 0.32 V off, where 0.25 was allowed and predicting no change gives 0.44. That supports a large change's direction, and not its size. The other quantities are unchecked. No measured shift was compared for Ba.", "limits": "There is no silicon channel, gate metal or fixed charge, and the layer was put at the interface by hand. The potentials have no explicit long-range electrostatics. PET-MAD's energies favour large dipoles more than r²SCAN's do, so it probably exaggerates differences between layers. The slab's free faces can set its gap. The melt's height is fixed by an assumed volume for each oxide, which the added thickness mostly repeats.", "note": "This is one small glass. Its step scatters from glass to glass by 0.6 to 1.2 V, depending on the layer, so only the mean of many is a prediction. A state's shares are as the DFT code divides it among the atoms, and another division would give other shares.", "zero_of_the_shifts": "The blank only adds HfO₂ to HfO₂, which should shift nothing, yet its vacuum step lies 0.26 ± 0.05 V from that of the stack with no layer, for an unknown cause. So the zero of these shifts is unsure by about that much, and those from the blank were mostly more negative than the measured ones.", "threshold_shift_of_all_cells_V": {"mean": -0.705, "standard_error": 0.079, "cells": 128, "mean_from_the_stack_with_no_layer": -0.441}, "r2SCAN": {"vacuum_step_hafnia_less_silica_eV": -1.454, "slab_gap_eV": 4.059, "highest_filled_state_shares": {"O": 0.95, "Si": 0.03, "Hf": 0.0, "Mg": 0.01, "Ba": 0.01}, "lowest_empty_state_shares": {"O": 0.39, "Si": 0.0, "Hf": 0.61, "Mg": 0.0, "Ba": 0.0}, "threshold_shift_V": 0.907, "largest_force_left_eV_per_angstrom": 0.072, "dopants": {"Ba": {"effective_coordination_number": 4.79, "oxygen_bond_angstrom": 2.672, "share_of_its_oxygens_on_Si": 0.6, "share_of_its_oxygens_on_Hf": 0.4}, "Mg": {"effective_coordination_number": 3.84, "oxygen_bond_angstrom": 1.983, "share_of_its_oxygens_on_Si": 0.58, "share_of_its_oxygens_on_Hf": 0.47}}, "Si_O_Si_bridges": 42, "oxygens_on_one_Si": 12, "O_O_bonds": 0}, "structure_from_the_learned_potentials": {"cell_angstrom": [10.5, 10.5, 29.0], "elements": "O O Si Si O O O O O Si O O O Si Si Si O O Si O Si O O Si O Si O Si O O O O O O O Si Si O Si O Si Si Si O O O Si Si O Si O O O O Si O O Si O O O O O O Si O O O O O Si O Hf O O O O Hf Hf Hf O O O O O Hf O Hf O Hf O O O O Hf Hf O O Hf O O O Hf Hf Hf O O O O Hf O O Hf O O Hf Hf O O O O O O O O Hf O Hf O O O O Hf O O O Hf Hf O Hf O O Hf O O Mg Ba Mg Mg O Ba O O Mg O O O Mg O Mg", "tags": "0101110001010011111010110011101101100000001000010100000110111011010100112212122211112121211122221212111212221122211211221221111211121221222112121111111111111111", "positions_angstrom": [[4.548, 9.423, 6.502], [9.831, 3.461, 9.587], [1.286, 8.733, 9.111], [0.414, 2.315, 10.044], [3.855, 1.257, 13.405], [3.697, 0.179, 10.465], [8.358, 1.677, 8.672], [8.595, 7.397, 7.965], [8.01, 4.345, 7.777], [4.192, 6.51, 10.504], [7.079, 8.586, 6.012], [10.36, 1.079, 10.975], [4.397, 6.359, 8.889], [4.321, 5.8, 7.392], [6.124, 6.983, 12.88], [3.026, 9.39, 11.2], [9.078, 9.356, 9.751], [0.837, 5.082, 12.43], [0.443, 5.932, 13.775], [0.946, 1.65, 8.654], [9.368, 7.764, 9.367], [2.76, 8.645, 8.423], [5.943, 1.309, 9.879], [4.231, 2.646, 12.748], [8.089, 6.135, 5.786], [7.242, 4.876, 6.432], [7.42, 8.086, 12.792], [4.346, 1.564, 9.954], [5.053, 7.854, 13.726], [6.336, 0.711, 5.53], [3.728, 8.016, 10.756], [3.06, 5.426, 10.967], [6.229, 2.314, 7.569], [5.801, 5.86, 17.568], [2.974, 3.71, 13.011], [0.662, 1.818, 7.043], [0.393, 9.435, 6.436], [3.767, 2.085, 8.504], [6.037, 2.273, 5.972], [2.039, 2.406, 6.467], [8.977, 3.139, 8.241], [6.831, 1.205, 8.57], [9.21, 10.347, 11.058], [0.237, 0.528, 6.137], [6.647, 10.227, 7.949], [4.456, 2.57, 5.831], [3.451, 2.866, 7.086], [8.946, 7.784, 12.212], [1.895, 8.942, 5.994], [2.129, 4.363, 11.778], [9.952, 2.892, 6.958], [6.951, 3.549, 5.46], [3.434, 4.455, 7.368], [9.718, 8.455, 5.843], [8.378, 7.651, 6.378], [4.219, 2.676, 11.102], [1.541, 3.116, 10.876], [3.227, 8.516, 6.849], [9.742, 9.211, 12.186], [1.628, 6.81, 14.3], [2.92, 9.408, 12.777], [3.613, 6.975, 6.522], [5.643, 3.125, 13.322], [5.539, 6.406, 11.45], [6.135, 9.835, 6.451], [8.837, 7.055, 10.751], [0.512, 7.299, 9.287], [9.593, 6.824, 13.332], [0.296, 9.447, 8.049], [5.799, 5.492, 6.826], [4.4, 5.902, 16.703], [1.51, 9.403, 10.543], [1.358, 0.136, 22.01], [5.192, 8.89, 21.531], [2.785, 1.569, 18.753], [10.489, 0.14, 23.483], [8.389, 5.111, 18.433], [9.195, 1.886, 23.111], [1.357, 7.136, 22.009], [9.195, 8.884, 23.113], [0.74, 5.481, 17.672], [7.67, 1.365, 16.975], [3.599, 7.331, 16.57], [9.562, 2.828, 17.978], [5.238, 7.139, 23.489], [7.587, 7.001, 17.953], [8.049, 0.136, 23.539], [4.87, 5.301, 19.491], [2.469, 1.886, 21.727], [10.202, 5.37, 19.346], [0.85, 3.695, 19.868], [6.356, 3.7, 19.61], [10.49, 7.139, 23.484], [8.049, 3.637, 23.538], [3.942, 8.885, 23.114], [6.606, 7.136, 22.015], [6.056, 10.167, 15.222], [10.442, 5.392, 21.526], [2.495, 10.387, 17.37], [7.717, 1.886, 21.727], [9.23, 7.429, 19.041], [5.946, 0.202, 19.888], [7.471, 3.302, 17.774], [1.357, 3.636, 22.01], [5.266, 8.784, 19.465], [8.049, 7.135, 23.54], [5.238, 0.138, 23.488], [7.718, 5.387, 21.726], [2.944, 10.222, 15.547], [4.588, 2.047, 19.488], [7.72, 8.886, 21.727], [5.238, 3.638, 23.489], [3.941, 5.386, 23.115], [7.39, 4.077, 15.961], [0.987, 1.216, 17.156], [3.942, 1.885, 23.116], [6.062, 0.176, 17.108], [6.406, 7.066, 19.864], [10.443, 8.891, 21.527], [5.191, 5.391, 21.532], [7.943, 7.239, 16.051], [10.489, 3.638, 23.482], [2.797, 3.637, 23.538], [1.25, 0.026, 19.966], [1.101, 6.999, 19.856], [9.538, 0.809, 16.553], [3.828, 7.229, 19.38], [6.607, 0.135, 22.016], [3.799, 3.76, 20.003], [9.97, 2.182, 15.198], [4.328, 9.928, 18.043], [2.797, 0.136, 23.538], [2.212, 6.835, 18.106], [10.442, 1.891, 21.525], [2.471, 8.887, 21.723], [9.618, 0.047, 18.582], [9.194, 5.386, 23.112], [6.606, 3.637, 22.015], [5.191, 1.892, 21.531], [0.645, 1.815, 19.132], [6.705, 8.9, 17.953], [2.796, 7.136, 23.537], [10.481, 8.981, 19.386], [2.47, 5.387, 21.725], [4.399, 5.346, 15.23], [3.438, 7.097, 14.513], [7.688, 1.656, 13.715], [8.356, 5.704, 14.93], [10.436, 3.771, 16.311], [6.839, 5.784, 13.683], [1.282, 0.677, 13.666], [3.474, 5.146, 17.824], [7.905, 0.501, 11.61], [5.92, 4.401, 14.648], [9.05, 9.995, 15.23], [1.376, 8.728, 17.843], [10.192, 5.031, 14.895], [7.562, 8.792, 14.892], [5.478, 2.118, 17.677], [4.321, 9.978, 14.1]]}, "structure_after_r2SCAN": {"cell_angstrom": [10.5, 10.5, 29.0], "elements": "O O Si Si O O O O O Si O O O Si Si Si O O Si O Si O O Si O Si O Si O O O O O O O Si Si O Si O Si Si Si O O O Si Si O Si O O O O Si O O Si O O O O O O Si O O O O O Si O Hf O O O O Hf Hf Hf O O O O O Hf O Hf O Hf O O O O Hf Hf O O Hf O O O Hf Hf Hf O O O O Hf O O Hf O O Hf Hf O O O O O O O O Hf O Hf O O O O Hf O O O Hf Hf O Hf O O Hf O O Mg Ba Mg Mg O Ba O O Mg O O O Mg O Mg", "tags": "0101110001010011111010110011101101100000001000010100000110111011010100112212122211112121211122221212111212221122211211221221111211121221222112121111111111111111", "positions_angstrom": [[4.548, 9.423, 6.502], [9.819, 3.466, 9.588], [1.286, 8.733, 9.111], [0.393, 2.312, 10.032], [3.705, 1.295, 13.29], [3.676, 0.2, 10.509], [8.358, 1.677, 8.672], [8.595, 7.397, 7.965], [8.01, 4.345, 7.777], [4.13, 6.521, 10.483], [7.079, 8.586, 6.012], [10.337, 1.078, 10.958], [4.397, 6.359, 8.889], [4.321, 5.8, 7.392], [6.058, 7.009, 12.824], [2.984, 9.402, 11.214], [9.077, 9.356, 9.721], [0.723, 5.098, 12.359], [0.325, 5.932, 13.714], [0.946, 1.65, 8.654], [9.368, 7.764, 9.359], [2.76, 8.645, 8.423], [5.926, 1.312, 9.871], [4.128, 2.699, 12.701], [8.089, 6.135, 5.786], [7.242, 4.876, 6.432], [7.337, 8.113, 12.702], [4.334, 1.571, 9.954], [5.024, 7.898, 13.694], [6.336, 0.711, 5.53], [3.683, 8.031, 10.755], [2.966, 5.464, 10.923], [6.229, 2.314, 7.569], [5.549, 5.908, 17.46], [2.893, 3.774, 12.971], [0.662, 1.818, 7.043], [0.393, 9.435, 6.436], [3.767, 2.085, 8.504], [6.037, 2.273, 5.972], [2.039, 2.406, 6.467], [8.977, 3.139, 8.241], [6.831, 1.205, 8.57], [9.182, 10.35, 11.018], [0.237, 0.528, 6.137], [6.647, 10.227, 7.949], [4.456, 2.57, 5.831], [3.451, 2.866, 7.086], [8.874, 7.811, 12.178], [1.895, 8.942, 5.994], [2.042, 4.404, 11.737], [9.952, 2.892, 6.958], [6.951, 3.549, 5.46], [3.434, 4.455, 7.368], [9.718, 8.455, 5.843], [8.378, 7.651, 6.378], [4.195, 2.729, 11.058], [1.51, 3.11, 10.874], [3.227, 8.516, 6.849], [9.686, 9.227, 12.163], [1.505, 6.809, 14.24], [2.827, 9.369, 12.795], [3.613, 6.975, 6.522], [5.519, 3.156, 13.331], [5.466, 6.395, 11.422], [6.135, 9.835, 6.451], [8.81, 7.06, 10.728], [0.512, 7.299, 9.287], [9.486, 6.844, 13.306], [0.296, 9.447, 8.049], [5.799, 5.492, 6.826], [4.158, 5.981, 16.574], [1.484, 9.431, 10.531], [1.05, 0.208, 21.894], [4.885, 8.962, 21.415], [2.534, 1.644, 18.643], [10.182, 0.212, 23.367], [8.122, 5.163, 18.394], [8.887, 1.958, 22.994], [1.049, 7.208, 21.893], [8.887, 8.956, 22.997], [0.472, 5.567, 17.557], [7.441, 1.417, 16.884], [3.381, 7.421, 16.442], [9.324, 2.887, 17.878], [4.93, 7.211, 23.373], [7.328, 7.046, 17.87], [7.742, 0.208, 23.423], [4.588, 5.373, 19.37], [2.162, 1.958, 21.61], [9.953, 5.456, 19.237], [0.577, 3.766, 19.764], [6.073, 3.764, 19.531], [10.183, 7.211, 23.368], [7.742, 3.709, 23.421], [3.634, 8.957, 22.998], [6.299, 7.208, 21.899], [5.849, 10.237, 15.164], [10.135, 5.464, 21.41], [2.248, 10.474, 17.287], [7.41, 1.958, 21.611], [8.964, 7.502, 18.941], [5.692, 0.273, 19.768], [7.242, 3.355, 17.696], [1.05, 3.708, 21.894], [4.992, 8.843, 19.348], [7.741, 7.207, 23.424], [4.93, 0.21, 23.372], [7.411, 5.459, 21.61], [2.751, 10.376, 15.477], [4.333, 2.136, 19.372], [7.413, 8.958, 21.611], [4.931, 3.71, 23.373], [3.634, 5.458, 22.999], [7.255, 4.142, 15.904], [0.731, 1.283, 17.057], [3.635, 1.957, 23.0], [5.83, 0.248, 17.04], [6.122, 7.129, 19.757], [10.135, 8.962, 21.411], [4.884, 5.463, 21.416], [7.74, 7.268, 15.986], [10.182, 3.71, 23.366], [2.489, 3.709, 23.421], [0.99, 0.089, 19.85], [0.845, 7.078, 19.732], [9.292, 0.822, 16.454], [3.551, 7.297, 19.256], [6.299, 0.207, 21.9], [3.516, 3.837, 19.862], [9.74, 2.179, 15.086], [4.075, 9.998, 17.947], [2.49, 0.208, 23.422], [1.948, 6.923, 17.961], [10.135, 1.963, 21.408], [2.163, 8.958, 21.607], [9.352, 0.115, 18.487], [8.886, 5.458, 22.996], [6.298, 3.709, 21.899], [4.883, 1.964, 21.415], [0.395, 1.89, 19.03], [6.442, 8.944, 17.848], [2.489, 7.208, 23.42], [10.222, 9.049, 19.265], [2.162, 5.458, 21.609], [4.226, 5.437, 15.098], [3.306, 7.211, 14.358], [7.547, 1.672, 13.612], [8.252, 5.757, 14.873], [10.232, 3.754, 16.22], [6.76, 5.802, 13.616], [1.139, 0.758, 13.57], [3.203, 5.23, 17.67], [7.868, 0.517, 11.521], [5.782, 4.483, 14.609], [8.785, 10.001, 15.158], [1.111, 8.807, 17.705], [10.067, 5.01, 14.808], [7.29, 8.807, 14.833], [5.254, 2.205, 17.575], [4.169, 10.078, 14.078]]}, "run_times": ["melt and quench of 2 cells with the learned potential PET-MAD, 64 runs (160 atoms): 1,922 to 4,741 s each on 4 vCPUs (AMD EPYC, Intel Xeon).", "r²SCAN relaxation, 128 runs (160 atoms): 96 to 1,049 s each on 16 vCPUs (AMD EPYC, Intel Xeon).", "HSE06 single point, 4 runs (160 atoms): 416 to 700 s each on 16 vCPUs (AMD EPYC, Intel Xeon)."]}